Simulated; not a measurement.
{"formula": "InAlSb2", "space_group": "P-4m2", "property": "shifts of the vibrations at Γ with pressure", "method": {"name": "harmonic modes at Γ, from force constants by displacements in r²SCAN+rVV10, in cells with 2% less and more volume, with the shape and atoms relaxed", "program": "The DFT code, with our own scripts for the modes and their slopes", "known_error": "In our tests on 14 insulators without moments, half of 62 measured slopes, all under 10 cm⁻¹ per GPa, were met within 0.4, and nine in ten within 1.1."}, "notes": ["A Grüneisen parameter is −d ln ν/d ln V, and a slope is that times the frequency over the bulk modulus, both at zero pressure and 0 K.", "In our tests, two codes' Grüneisen parameters differed by up to 0.15 for lines above 170 cm⁻¹, and mostly by up to 0.4 for those from 90 to 150, and none under 90 was compared. For a line near 90 cm⁻¹ that pressure softens fast, they were −5.9 and −4.4.", "Polar modes are taken at their transverse frequencies.", "The values leave out spin–orbit coupling.", "The remaining notes are on the crystal's structure and ground state.", "Without spin–orbit coupling, a narrow gap in r²SCAN+rVV10 of a compound of Sb, Te, Hg or Tl can be too wide as well as too narrow.", "With spin–orbit coupling a gap in r²SCAN+rVV10 is usually too narrow, so it needn't be nearer the real one than the gap without."], "structure": {"cell": {"a": 4.476, "c": 6.34}, "sites": [["In", "1a", 0, 0, 0], ["Al", "1c", 0.5, 0.5, 0.5], ["Sb", "2g", 0, 0.5, 0.2669]], "relaxed_in": "r²SCAN+rVV10", "starting_structure": "a calculated one from the Materials Project"}, "values": {"highest_mode_slope_cm-1_per_GPa": 6.2, "highest_mode_gruneisen_parameter": 1.01, "least_gruneisen_parameter_of_modes_from_50_cm-1": -2.4, "modes": [{"frequency_cm-1": 52, "symmetry": "E", "allowed_in": "Raman and infrared", "gruneisen_parameter": -2.4, "slope_cm-1_per_GPa": -2.4, "kinetic_energy_and_motion": "Sb 65%, In 24%"}, {"frequency_cm-1": 150, "symmetry": "A1", "allowed_in": "Raman", "gruneisen_parameter": 1.2, "slope_cm-1_per_GPa": 3.5, "kinetic_energy_and_motion": "Sb 100%"}, {"frequency_cm-1": 176, "symmetry": "B2", "allowed_in": "Raman and infrared", "gruneisen_parameter": 1.23, "slope_cm-1_per_GPa": 4.2, "kinetic_energy_and_motion": "In 70%, Sb 29%; stretches In–Sb"}, {"frequency_cm-1": 178, "symmetry": "E", "allowed_in": "Raman and infrared", "gruneisen_parameter": 1.4, "slope_cm-1_per_GPa": 4.8, "kinetic_energy_and_motion": "Sb 54%, In 46%; stretches In–Sb"}, {"frequency_cm-1": 299, "symmetry": "E", "allowed_in": "Raman and infrared", "gruneisen_parameter": 1.49, "slope_cm-1_per_GPa": 8.7, "kinetic_energy_and_motion": "Al 82%, Sb 18%; stretches Al–Sb"}, {"frequency_cm-1": 314, "symmetry": "B2", "allowed_in": "Raman and infrared", "gruneisen_parameter": 1.01, "slope_cm-1_per_GPa": 6.2, "kinetic_energy_and_motion": "Al 92%; stretches Al–Sb"}], "bulk_modulus_GPa": 52, "percent_change_of_axes_for_1_percent_of_volume": {"a": 0.33, "c": 0.33}}, "ground_state": {"method": "r²SCAN+rVV10", "program": "dft", "energy_above_hull_meV_per_atom": 8, "magnetic_order": "none"}, "notes_on_the_results": {"notes": ["A separate calculation of its harmonic spectrum, by frozen waves, found no imaginary mode at its own wavevectors.", "The remaining notes are on the crystal's structure and ground state.", "The crystal lies 8 meV per atom above another structure of this formula, one from Alexandria in space group I-42d."]}, "run_times": {"this_property": ["r²SCAN+rVV10 relaxation in a fixed cell, 5 runs (4 atoms, 294 k-points): from 9 s (1 step) to 15 s (3 steps) on 4 vCPUs (AMD EPYC), summing to 62 s.", "r²SCAN+rVV10 finite-difference Γ-point phonons with their ground state, 4 runs (4 atoms): from 22 s (245 k-points) to 38 s (720 k-points) on 16 vCPUs (AMD EPYC), summing to 2.3 min.", "Together these used 40 vCPU-minutes."]}}